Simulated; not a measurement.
{"material": "KNbO₃/LaAl₀.₂₅Sc₀.₇₅O₃ on KNbO₃(001)", "family": "junctions of perovskite oxides", "design": {"substrate": "KNbO3", "face": "001", "first": "KNbO3", "second": "LaAl0.25Sc0.75O3"}, "junction": "KNbO₃/LaAl₀.₂₅Sc₀.₇₅O₃ on KNbO₃(001)", "structure": "perovskite", "substrate": "KNbO₃", "face": "(001)", "method": {"program": "dft", "version": "0.2.0 for most permittivities and relaxations of superlattices", "settings": "PAW at 520 eV. Each layer is relaxed in r²SCAN as a strained bulk crystal. Its band edges are those of a dielectric-dependent hybrid, which is PBE0 with its share of exact exchange set once to the inverse of the layer's electronic permittivity in r²SCAN. r²SCAN adds the shifts from a finer k-mesh and from spin–orbit coupling. The potentials at the atoms of an r²SCAN superlattice line up the two layers, whose middles are held while the interfaces relax, and the barriers are the mean of its two interfaces'."}, "check_against_measurements": {"summary": "The barrier for holes was compared with five measured junctions (Schafranek et al., 2011; Treske et al., 2015; Baniecki et al., 2017; Kim et al., 2019; Hoffmann et al., 2026), which are too few for a verdict. Two of the five are photoemission values that their authors think 0.3 and 0.4 eV too small, and two more junctions were left out since laboratories disagree. Its mean error was 0.58 eV in a value, more than the measured values' mean size of 0.34 eV, and 0.43 eV in a change between two junctions, which beats predicting no change (0.73 eV) only through one of the five. Two barriers calculated as 1.1 eV were measured as 0.16 and 0.30 eV, and one calculated as −0.54 eV as 0.15 eV. HSE06, which hadn't been chosen beforehand, did better on the same five, with 0.37 eV in a value and 0.16 eV in a change. The barrier for electrons did worse than predicting no change, with a mean error of 1.2 eV on six junctions, whose values were derived from valence offsets and gaps, or from tunnelling fits that their authors call underestimates (Kim et al., 2017 and 2019; Cho et al., 2021). Alloys and the gaps are unchecked.", "properties": {"barrier for holes": {"bar": "missed, with too few cases, an error in a change of 0.43 eV, against a bar of 0.35 and 0.73 for predicting no change, and an error in a value of 0.58 eV, against a bar of 0.17", "least_change_taken_as_resolved": "0.75 eV"}}, "failed": {"barrier for electrons": "an error in a change of 0.83 eV, against a bar of 0.13 and 0.27 for predicting no change"}}, "warnings": "An alloy is one small ordered cell, the interfaces are undoped, and the atoms don't vibrate. Whether a layer could be grown, or would relax its strain, separate or take another structure, is untested. Each bulk layer keeps a centre of inversion, so a ferroelectric is calculated unpolarised. The superlattice's free planes can polarise. In five junctions with a titanate, barring their moves in the plane changed the r²SCAN line-up by up to 0.05 eV. Relaxed in the DFT code's r²SCAN, eleven alloys' lattice constants lay from 0.1% below to 0.8% above the interpolated ones, so an alloy's strains can be out by that much. Two B cations in equal amounts are in rock-salt order, whose gap may be far from a random alloy's. The layers share an AO plane at one interface and a BO₂ plane at the other, and the barriers are the mean of the two. Those planes leave no charge even where the cations' valences differ, so any electron gas is left out.", "definitions": "The barrier for electrons is the second layer's conduction edge less the first's, and that for holes is the first's valence edge less the second's. Of the four methods, the last is the result, and the only one that the check against measurements speaks of. The substrate only sets the lattice in the plane. Strain is positive under tension, against a lattice that in an alloy is interpolated linearly between calculated ones.", "barriers_from_the_first_layer_into_the_second_eV": {"r²SCAN": {"electrons": 2.746, "holes": -0.16}, "HSE06": {"electrons": 3.175, "holes": -0.15}, "dielectric-dependent hybrid": {"electrons": 3.241, "holes": 0.105}, "that hybrid with spin–orbit coupling": {"electrons": 3.287, "holes": 0.102}}, "calculated_alignment": "straddling (type I)", "layers": [{"material": "KNbO₃", "is_an_ordered_model_of_an_alloy": false, "strains_along_the_cell_vectors_in_the_plane_percent": [0.0, 0.0], "principal_strains_in_the_plane_percent": [0.0, 0.0], "strain_along_the_growth_percent": 0.0, "mean_bonds_A": {"Nb–O": 1.998}, "mean_B_O_B_angles_degrees": {"in the plane": 180.0, "across the plane": 180.0}, "electronic_permittivity_r2scan": 5.73, "share_of_exact_exchange": 0.174, "orbitals_of_the_edges_r2scan": {"valence": {"O 2p": 1.0}, "conduction": {"Nb 4d": 1.0}}, "gap_eV": {"r²SCAN": 1.947, "HSE06": 2.828, "dielectric-dependent hybrid": 2.934, "that hybrid with spin–orbit coupling": 2.889}, "structure_before_relaxing_A": {"symbols": ["O", "O", "O", "O", "O", "O", "O", "O", "O", "O", "O", "O", "Nb", "Nb", "Nb", "Nb", "K", "K", "K", "K"], "cell": [[5.652, 0.0, 0.0], [0.0, 5.652, 0.0], [0.0, 0.0, 7.992]], "positions": [[1.2717, 1.5543, -0.199828], [4.0977, 1.2717, 0.199828], [1.5543, 4.3803, -0.199828], [4.3803, 4.0977, 0.199828], [0.28256, 0.0, 1.998], [2.54344, 2.826, 1.998], [1.2717, 1.5543, 4.195828], [4.0977, 1.2717, 3.796172], [1.5543, 4.3803, 4.195828], [4.3803, 4.0977, 3.796172], [-0.28256, 0.0, 5.994], [3.10856, 2.826, 5.994], [0.0, 0.0, 0.0], [2.826, 2.826, 0.0], [0.0, 0.0, 3.996], [2.826, 2.826, 3.996], [2.826, 0.0, 1.998], [0.0, 2.826, 1.998], [2.826, 0.0, 5.994], [0.0, 2.826, 5.994]]}, "structure_after_relaxing_A": {"symbols": ["O", "O", "O", "O", "O", "O", "O", "O", "O", "O", "O", "O", "Nb", "Nb", "Nb", "Nb", "K", "K", "K", "K"], "cell": [[5.652, 0.0, 0.0], [0.0, 5.652, 0.0], [0.0, 0.0, 7.992261]], "positions": [[1.413109, 1.412932, 7.992041], [4.239109, 1.413068, 0.00022], [1.412891, 4.238932, 7.992041], [4.238891, 4.239068, 0.00022], [-0.000508, -0.000347, 1.998065], [2.826508, 2.825653, 1.998065], [1.413109, 1.412932, 3.99635], [4.239109, 1.413068, 3.99591], [1.412891, 4.238932, 3.99635], [4.238891, 4.239068, 3.99591], [5.652508, 0.000347, 5.994196], [2.825492, 2.826347, 5.994196], [0.0, -0.0, 0.0], [2.826, 2.826, 0.0], [0.0, -0.0, 3.99613], [2.826, 2.826, 3.99613], [2.825328, -0.000307, 1.998065], [0.000672, 2.825693, 1.998065], [2.826672, 0.000307, 5.994196], [-0.000672, 2.826307, 5.994196]]}}, {"material": "LaAl₀.₂₅Sc₀.₇₅O₃", "is_an_ordered_model_of_an_alloy": true, "strains_along_the_cell_vectors_in_the_plane_percent": [0.21, 0.21], "principal_strains_in_the_plane_percent": [0.21, 0.21], "strain_along_the_growth_percent": 0.06, "mean_bonds_A": {"Al–O": 1.957, "Sc–O": 2.09}, "mean_B_O_B_angles_degrees": {"in the plane": 153.0, "across the plane": 152.0}, "electronic_permittivity_r2scan": 4.59, "share_of_exact_exchange": 0.218, "orbitals_of_the_edges_r2scan": {"valence": {"O 2p": 0.973, "La 5p": 0.009, "La 5d": 0.009}, "conduction": {"O 2p": 0.033, "Sc 3d": 0.549, "La 5d": 0.135, "La 4f": 0.28}}, "gap_eV": {"r²SCAN": 4.534, "HSE06": 5.854, "dielectric-dependent hybrid": 6.279, "that hybrid with spin–orbit coupling": 6.278}, "structure_before_relaxing_A": {"symbols": ["O", "O", "O", "O", "O", "O", "O", "O", "O", "O", "O", "O", "Al", "Sc", "Sc", "Sc", "La", "La", "La", "La"], "cell": [[5.652, 0.0, 0.0], [0.0, 5.652, 0.0], [0.0, 0.0, 7.966834]], "positions": [[1.2717, 1.5543, -0.19915], [4.0977, 1.2717, 0.19915], [1.5543, 4.3803, -0.19915], [4.3803, 4.0977, 0.19915], [0.28263, 0.0, 1.991708], [2.54337, 2.826, 1.991708], [1.2717, 1.5543, 4.182567], [4.0977, 1.2717, 3.784267], [1.5543, 4.3803, 4.182567], [4.3803, 4.0977, 3.784267], [-0.28263, 0.0, 5.975125], [3.10863, 2.826, 5.975125], [0.0, 0.0, 0.0], [2.826, 2.826, 0.0], [0.0, 0.0, 3.983417], [2.826, 2.826, 3.983417], [2.826, 0.0, 1.991708], [0.0, 2.826, 1.991708], [2.826, 0.0, 5.975125], [0.0, 2.826, 5.975125]]}, "structure_after_relaxing_A": {"symbols": ["O", "O", "O", "O", "O", "O", "O", "O", "O", "O", "O", "O", "Al", "Sc", "Sc", "Sc", "La", "La", "La", "La"], "cell": [[5.652, 0.0, 0.0], [0.0, 5.652, 0.0], [0.017764, 0.003084, 7.982031]], "positions": [[1.214678, 1.520094, 7.641482], [4.153235, 1.198785, 0.346126], [1.516529, 4.456299, 7.635905], [4.455086, 4.13499, 0.340548], [0.475333, 0.110162, 1.89556], [2.337775, 2.960363, 1.984697], [1.132383, 1.703004, 4.353975], [3.962542, 1.121109, 3.605913], [1.707222, 4.533975, 4.376118], [4.537381, 3.95208, 3.628056], [5.194432, -0.107078, 6.086471], [3.331989, 2.694721, 5.997334], [-0.0, -0.0, -0.0], [2.826, 2.826, -0.0], [0.008882, 0.001542, 3.991015], [2.834882, 2.827542, 3.991015], [2.869792, -0.175381, 1.94742], [-0.031727, 2.627782, 1.946685], [2.799972, 0.178465, 6.034611], [0.049492, 3.027302, 6.035346]]}}], "superlattice": {"thicknesses_A": {"KNbO₃": 22.0, "LaAl₀.₂₅Sc₀.₇₅O₃": 25.9}, "atoms_held": [1, 3, 6, 8, 11, 14, 17, 20, 23, 26, 29, 31, 34, 36, 39, 42, 45, 48, 51, 53, 56, 59, 63, 66, 70, 73, 76, 79, 82, 85, 89, 92, 95, 98, 102, 105, 108, 111, 115, 118], "structure_before_relaxing_A": {"symbols": ["O", "O", "O", "O", "O", "O", "O", "O", "O", "O", "O", "O", "O", "O", "O", "O", "O", "O", "O", "O", "O", "O", "O", "O", "O", "O", "O", "O", "O", "O", "O", "O", "O", "Nb", "Nb", "Nb", "Nb", "Nb", "Nb", "Nb", "Nb", "Nb", "Nb", "Nb", "K", "K", "K", "K", "K", "K", "K", "K", "K", "K", "K", "O", "O", "O", "O", "O", "O", "O", "O", "O", "O", "O", "O", "O", "O", "O", "O", "O", "O", "O", "O", "O", "O", "O", "O", "O", "O", "O", "O", "O", "O", "O", "O", "O", "O", "O", "O", "O", "O", "O", "Al", "Al", "Al", "Sc", "Sc", "Sc", "Sc", "Sc", "Sc", "Sc", "Sc", "Sc", "Sc", "La", "La", "La", "La", "La", "La", "La", "La", "La", "La", "La", "La", "La"], "cell": [[5.652, 0.0, 0.0], [0.0, 5.652, 0.0], [0.057733, 0.010023, 47.920318]], "positions": [[1.470842, 1.422955, 47.920099], [1.413109, 1.412932, 7.992041], [1.413109, 1.412932, 15.984302], [4.239109, 1.413068, 7.992481], [4.239109, 1.413068, 15.984742], [1.470624, 4.248955, 47.920099], [1.412891, 4.238932, 7.992041], [1.412891, 4.238932, 15.984302], [4.238891, 4.239068, 7.992481], [4.238891, 4.239068, 15.984742], [5.651492, 5.651653, 1.998065], [5.651492, 5.651653, 9.990326], [5.651492, 5.651653, 17.982587], [2.826508, 2.825653, 1.998065], [2.826508, 2.825653, 9.990326], [2.826508, 2.825653, 17.982587], [1.413109, 1.412932, 3.99635], [1.413109, 1.412932, 11.988611], [1.413109, 1.412932, 19.980872], [4.239109, 1.413068, 3.99591], [4.239109, 1.413068, 11.988171], [4.239109, 1.413068, 19.980432], [1.412891, 4.238932, 3.99635], [1.412891, 4.238932, 11.988611], [1.412891, 4.238932, 19.980872], [4.238891, 4.239068, 3.99591], [4.238891, 4.239068, 11.988171], [4.238891, 4.239068, 19.980432], [5.652508, 5.652347, 5.994196], [5.652508, 5.652347, 13.986457], [2.825492, 2.826347, 5.994196], [2.825492, 2.826347, 13.986457], [2.825492, 2.826347, 21.978718], [-0.0, -0.0, 0.0], [5.652, 5.652, 7.992261], [5.652, 5.652, 15.984522], [2.826, 2.826, 7.992261], [2.826, 2.826, 15.984522], [5.652, 5.652, 3.99613], [5.652, 5.652, 11.988391], [5.652, 5.652, 19.980652], [2.826, 2.826, 3.99613], [2.826, 2.826, 11.988391], [2.826, 2.826, 19.980652], [2.825328, 5.651693, 1.998065], [2.825328, 5.651693, 9.990326], [2.825328, 5.651693, 17.982587], [5.652672, 2.825693, 1.998065], [5.652672, 2.825693, 9.990326], [5.652672, 2.825693, 17.982587], [2.826672, 5.652307, 5.994196], [2.826672, 5.652307, 13.986457], [5.651328, 2.826307, 5.994196], [5.651328, 2.826307, 13.986457], [5.651328, 2.826307, 21.978718], [1.201355, 1.517781, 23.633677], [1.219119, 1.520865, 31.615708], [1.236883, 1.523949, 39.597739], [4.157676, 1.199556, 24.320352], [4.17544, 1.20264, 32.302383], [4.193204, 1.205724, 40.284414], [4.153235, 1.198785, 0.346126], [1.503206, 4.453986, 23.6281], [1.52097, 4.45707, 31.610131], [1.538734, 4.460154, 39.592162], [4.459527, 4.135761, 24.314774], [4.477291, 4.138845, 32.296805], [4.495055, 4.141929, 40.278836], [4.455086, 4.13499, 0.340548], [0.479774, 0.110933, 25.869786], [0.497538, 0.114017, 33.851817], [0.515302, 0.117101, 41.833848], [2.342216, 2.961134, 25.958923], [2.35998, 2.964218, 33.940954], [2.377744, 2.967302, 41.922985], [1.136824, 1.703775, 28.328201], [1.154588, 1.706859, 36.310232], [1.172352, 1.709943, 44.292263], [3.966983, 1.12188, 27.580139], [3.984747, 1.124964, 35.56217], [4.002511, 1.128048, 43.544201], [1.711663, 4.534746, 28.350344], [1.729427, 4.53783, 36.332375], [1.747191, 4.540914, 44.314406], [4.541822, 3.952851, 27.602282], [4.559586, 3.955935, 35.584313], [4.57735, 3.959019, 43.566344], [5.181109, 5.542609, 22.078666], [5.198873, 5.545693, 30.060697], [5.216637, 5.548777, 38.042728], [5.234401, 5.551861, 46.024759], [3.33643, 2.695492, 29.97156], [3.354194, 2.698576, 37.953591], [3.371958, 2.70166, 45.935622], [5.656441, 5.652771, 23.974226], [5.674205, 5.655855, 31.956257], [5.691969, 5.658939, 39.938288], [2.830441, 2.826771, 23.974226], [2.848205, 2.829855, 31.956257], [2.865969, 2.832939, 39.938288], [2.826, 2.826, 0.0], [5.665323, 5.654313, 27.965241], [5.683087, 5.657397, 35.947272], [5.700851, 5.660481, 43.929303], [2.839323, 2.828313, 27.965241], [2.857087, 2.831397, 35.947272], [2.874851, 2.834481, 43.929303], [2.874233, 5.47739, 25.921646], [2.891997, 5.480474, 33.903677], [2.909761, 5.483558, 41.885708], [5.624714, 2.628553, 25.920911], [5.642478, 2.631637, 33.902942], [5.660242, 2.634721, 41.884973], [2.786649, 0.176152, 22.026806], [2.804413, 0.179236, 30.008837], [2.822177, 0.18232, 37.990868], [2.839941, 0.185404, 45.972899], [0.053933, 3.028073, 30.009572], [0.071697, 3.031157, 37.991603], [0.089461, 3.034241, 45.973634]]}, "structure_after_relaxing_A": {"symbols": ["O", "O", "O", "O", "O", "O", "O", "O", "O", "O", "O", "O", "O", "O", "O", "O", "O", "O", "O", "O", "O", "O", "O", "O", "O", "O", "O", "O", "O", "O", "O", "O", "O", "Nb", "Nb", "Nb", "Nb", "Nb", "Nb", "Nb", "Nb", "Nb", "Nb", "Nb", "K", "K", "K", "K", "K", "K", "K", "K", "K", "K", "K", "O", "O", "O", "O", "O", "O", "O", "O", "O", "O", "O", "O", "O", "O", "O", "O", "O", "O", "O", "O", "O", "O", "O", "O", "O", "O", "O", "O", "O", "O", "O", "O", "O", "O", "O", "O", "O", "O", "O", "Al", "Al", "Al", "Sc", "Sc", "Sc", "Sc", "Sc", "Sc", "Sc", "Sc", "Sc", "Sc", "La", "La", "La", "La", "La", "La", "La", "La", "La", "La", "La", "La", "La"], "cell": [[5.652, 0.0, 0.0], [0.0, 5.652, 0.0], [0.057733, 0.010023, 47.920318]], "positions": [[1.341252, 1.475719, 47.513826], [1.413109, 1.412932, 7.992041], [1.373231, 1.413704, 15.977901], [4.239109, 1.413068, 7.992481], [4.198362, 1.415658, 16.008133], [1.510564, 4.394408, 47.504434], [1.412891, 4.238932, 7.992041], [1.376188, 4.233197, 15.972673], [4.238891, 4.239068, 7.992481], [4.194546, 4.23431, 16.008524], [5.788623, 5.662667, 1.974912], [5.651492, 5.651653, 9.990326], [5.691233, 5.629317, 17.991046], [2.693462, 2.834591, 2.093493], [2.826508, 2.825653, 9.990326], [2.747662, 2.811126, 17.991614], [1.380943, 1.404369, 4.060226], [1.413109, 1.412932, 11.988611], [1.456421, 1.326901, 20.121252], [4.223608, 1.40942, 3.975614], [4.239109, 1.413068, 11.988171], [4.22556, 1.361709, 19.902417], [1.377349, 4.250212, 4.060063], [1.412891, 4.238932, 11.988611], [1.457081, 4.249099, 20.14653], [4.222655, 4.250757, 3.97661], [4.238891, 4.239068, 11.988171], [4.239022, 4.218774, 19.94986], [5.621753, 5.654206, 6.005578], [5.652508, 5.652347, 13.986457], [2.82551, 2.827983, 6.021905], [2.825492, 2.826347, 13.986457], [3.001661, 2.687005, 21.879619], [-0.051159, 0.029567, 0.06465], [5.652, 5.652, 7.992261], [5.770918, 5.653096, 16.00661], [2.826, 2.826, 7.992261], [2.933535, 2.828116, 15.968639], [5.779781, 5.652456, 4.060015], [5.652, 5.652, 11.988391], [5.626652, 5.752494, 20.046022], [2.946047, 2.826449, 3.976533], [2.826, 2.826, 11.988391], [2.838184, 2.932974, 19.969471], [2.867935, 5.649227, 2.037541], [2.825328, 5.651693, 9.990326], [2.847925, 5.675103, 17.968715], [5.663314, 2.826658, 2.03466], [5.652672, 2.825693, 9.990326], [5.674176, 2.844705, 17.981253], [2.859543, 5.652567, 6.0186], [2.826672, 5.652307, 13.986457], [5.67577, 2.826501, 6.02132], [5.651328, 2.826307, 13.986457], [5.671052, 2.881354, 22.079345], [1.397678, 1.368978, 23.794813], [1.219119, 1.520865, 31.615708], [1.239781, 1.520674, 39.587208], [4.244541, 1.250579, 24.199819], [4.17544, 1.20264, 32.302383], [4.193343, 1.213737, 40.264355], [4.191197, 1.303331, 0.040962], [1.549289, 4.462591, 23.709405], [1.52097, 4.45707, 31.610131], [1.530539, 4.455435, 39.580788], [4.408261, 4.249057, 24.234098], [4.477291, 4.138845, 32.296805], [4.482674, 4.149644, 40.260649], [4.380891, 4.182874, 0.033577], [0.432651, 0.081266, 25.895439], [0.497538, 0.114017, 33.851817], [0.499013, 0.111509, 41.78706], [2.38363, 2.982719, 25.94598], [2.35998, 2.964218, 33.940954], [2.377103, 2.971409, 41.892236], [1.13564, 1.722742, 28.296602], [1.154588, 1.706859, 36.310232], [1.134454, 1.739386, 44.208371], [3.952813, 1.116941, 27.579482], [3.984747, 1.124964, 35.56217], [3.976734, 1.112294, 43.530811], [1.729817, 4.554725, 28.337047], [1.729427, 4.53783, 36.332375], [1.780701, 4.583971, 44.218151], [4.583441, 3.925952, 27.602479], [4.559586, 3.955935, 35.584313], [4.597488, 3.930777, 43.55825], [5.414605, 5.662198, 21.966782], [5.201358, 5.549652, 30.059082], [5.216637, 5.548777, 38.042728], [5.28063, 5.582235, 45.886483], [3.335402, 2.701795, 29.968341], [3.354194, 2.698576, 37.953591], [3.297423, 2.722195, 45.891303], [5.724823, 5.640253, 24.016384], [5.674205, 5.655855, 31.956257], [5.68476, 5.66068, 39.912902], [2.834115, 2.844135, 23.961858], [2.848205, 2.829855, 31.956257], [2.864854, 2.83432, 39.919394], [2.81406, 2.867995, 0.029453], [5.660203, 5.666537, 27.960906], [5.683087, 5.657397, 35.947272], [5.71121, 5.655057, 43.840662], [2.854093, 2.84516, 27.957121], [2.857087, 2.831397, 35.947272], [2.856588, 2.83817, 43.891099], [2.854532, 5.531209, 25.890824], [2.891997, 5.480474, 33.903677], [2.897722, 5.485207, 41.85138], [5.649442, 2.679214, 25.86969], [5.642478, 2.631637, 33.902942], [5.661365, 2.639847, 41.849269], [2.812104, 0.13452, 22.198875], [2.804573, 0.187048, 30.002199], [2.822177, 0.18232, 37.990868], [2.866542, 0.178646, 45.901168], [0.059203, 3.034174, 29.99247], [0.071697, 3.031157, 37.991603], [0.023421, 2.989429, 45.905415]]}}, "run_times": ["r²SCAN relaxation of a strained layer in the DFT code, 4 runs (20 atoms): 16 to 106 s each on 16 vCPUs (AMD EPYC, Intel Xeon).", "r²SCAN bands and permittivity of a strained layer in the DFT code, 2 runs (20 atoms): 78 to 79 s each on 16 vCPUs (AMD EPYC, Intel Xeon).", "r²SCAN, HSE06, dielectric-dependent hybrid and spin–orbit levels of a strained layer in the DFT code, 2 runs (20 atoms): 92 to 216 s each on 16 vCPUs (AMD EPYC, Intel Xeon).", "r²SCAN relaxation of the superlattice (120 atoms): 351 s on 16 vCPUs (Intel Xeon)."]}